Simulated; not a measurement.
{"formula": "Rb2NaUS4", "space_group": "P2/m", "property": "magnetic ground state among collinear orders", "method": {"name": "r²SCAN+rVV10", "program": "dft", "known_error": "On compounds of Ce, Yb and the actinides in our tests, it told rightly whether a magnet has a net moment or is an antiferromagnet in 29 of 41, and gave moments to 30 of 43 that have no magnetic order. Its competing phases and elements may have used any of our builds. Put on one zero, their energies agreed within 0.13 meV per atom in nine of ten, but about one magnetic run in fifty ended in another state."}, "notes": ["The moments are spins alone, and a site's is that within a sphere whose radius is about 0.4 of its atom's shortest bond.", "A label such as S1 counts that element's sites, in the structure's order.", "The values with spin–orbit coupling rest on a further run, with no atom moved and the spins started along c. All the others leave it out. A small change in an actinide's spin doesn't show that the coupling matters little.", "A partly filled 5f shell has several states in r²SCAN, and a calculation can end in one that is up to 0.1 eV per atom above the lowest, with another gap and another ranking of the magnetic orders.", "The moments on uranium are the spins alone, without the orbital moment, which opposes the spin and is usually as large or larger. The real moments on uranium, and their order, may be quite different, or they may vanish.", "r²SCAN puts the filled 5f levels of uranium too high and the empty ones too low, so the real gap may be much wider than r²SCAN's.", "With spin–orbit coupling a gap in r²SCAN+rVV10 is usually too narrow, so it needn't be nearer the real one than the gap without."], "caution": "Some of these results are doubtful; see the notes after them.", "structure": {"cell": {"a": 7.035, "b": 4.142, "c": 7.861, "beta": 107.27}, "sites": [["Rb", "1a", 0, 0, 0], ["Rb", "1e", 0.5, 0.5, 0], ["Na", "1f", 0, 0.5, 0.5], ["U", "1g", 0.5, 0, 0.5], ["S", "2m", 0.268, 0, 0.6922], ["S", "2n", 0.2895, 0.5, 0.3102]], "relaxed_in": "r²SCAN+rVV10", "starting_structure": "a calculated one from the Alexandria database"}, "values": {"magnetic_order": "antiferromagnetic", "kind_of_order_is_decided_in_this_method": true, "net_moment_μB_per_formula_unit": 0.0, "site_moments_μB": {"U": [1.18, -1.18], "S1": [0.07, -0.07]}, "with_spin_orbit": {"sizes_of_spin_moments_μB": {"U": 1.07}}, "without_it_on_the_same_k_points": {"sizes_of_spin_moments_μB": {"U": 1.18}}, "list_of_orders": [{"order": "the ground state's order (spins opposed in all of the U–U pairs at 4.14 Å, none at 7.04 Å and all at 7.86 Å)", "energy_meV_per_magnetic_atom": -3.9}, {"order": "spins opposed in all of the U–U pairs at 4.14 Å, none at 7.04 Å and none at 7.86 Å", "energy_meV_per_magnetic_atom": -3.9}, {"order": "spins opposed in all of the U–U pairs at 4.14 Å, all at 7.04 Å and none at 7.86 Å", "energy_meV_per_magnetic_atom": -3.3}, {"order": "spins opposed in all of the U–U pairs at 4.14 Å, all at 7.04 Å and all at 7.86 Å", "energy_meV_per_magnetic_atom": -3.0}, {"order": "parallel spins", "energy_meV_per_magnetic_atom": 0}]}, "ground_state": {"method": "r²SCAN+rVV10", "program": "dft", "energy_above_hull_meV_per_atom": 16}, "notes_on_the_results": {"notes": ["By their coarse meshes of k-points, the list's energies can be several meV off.", "Spins are opposed in all of the U–U pairs at 4.14 Å. The spins form alternating (011) layers, 3.6 Å apart.", "This is the lowest state found from nine collinear starts. The list's distances and energies, per U, are from rougher runs with fewer k-points, on the structure relaxed from parallel spins. With the full k-points, and relaxed only where that promised a gain, this state lies 3.9 meV per U below parallel spins. Relaxing this order promised next to no gain, so its structure is the one to which the parallel start relaxed. The list leaves out further states, from −0.4 up."]}}